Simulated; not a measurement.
{"series": "The resistivity of foreign atoms on the Si site of RhSi", "what_changes": "the foreign element", "about": "These values are gathered from the members' own records, and the series may have further members that aren't given here. A pair of members is compared in the methods that have both. The methods disagree on it if two put it in opposite orders, each by more than any stated margin, and it's otherwise too close to tell if one is within that margin. Signs are counted likewise. A percentage is null where the mean size is within the margin. Agreement between methods doesn't show that they're right.", "quantities": [{"quantity": "the added resistivity in the dilute limit, in µΩ·cm per at.%, as a mean over directions", "methods_and_checks": ["The cold residual resistivity of a lone relaxed defect, by plane-wave PAW DFT, with no spin–orbit coupling. This method passed its lab check on elemental metals. The main method differed from the measured residual resistivities of 67 solutes and vacancies, in 12 elemental metals, by 30% on average, where our limit for passing is 35%. The 6 vacancies were off by a factor of 1.6 on average (5 too high), and the 12 solutes in cobalt by a factor of 1.6 on average (11 too low). The worst was a magnetic solute, too low by a factor of 4.9 in r²SCAN, but within a quarter in three other functionals. The main method differed from 6 less certain values, among them Ru's only two, by a factor of 2.3 on average. We found no measurement for Rh, Ir or a compound."], "members": [{"member": "H bound to a vacancy on the Si site", "note": "Defects add very much in this crystal, as they do in semimetals. The value is only the slope at vanishing concentration, with the pure, cold crystal's Fermi level. A whole at.% would shift and blur the bands, and may add far less, as it may at room temperature. In r²SCAN, PBEsol, RPBE and LAK the program warns that the defect's disturbance fills the supercell.", "r²SCAN": 198.0, "PBEsol": 191.0, "RPBE": 204.0, "LAK": 210.0}, {"member": "B", "note": "Defects add very much in this crystal, as they do in semimetals. The value is only the slope at vanishing concentration, with the pure, cold crystal's Fermi level. A whole at.% would shift and blur the bands, and may add far less, as it may at room temperature.", "r²SCAN": 38.5, "PBEsol": 37.3, "RPBE": 39.2, "LAK": 41.2}, {"member": "C", "note": "Defects add very much in this crystal, as they do in semimetals. The value is only the slope at vanishing concentration, with the pure, cold crystal's Fermi level. A whole at.% would shift and blur the bands, and may add far less, as it may at room temperature.", "r²SCAN": 70.0, "PBEsol": 66.7, "RPBE": 73.6, "LAK": 75.3}, {"member": "N bound to a vacancy on the Si site", "note": "Defects add very much in this crystal, as they do in semimetals. The value is only the slope at vanishing concentration, with the pure, cold crystal's Fermi level. A whole at.% would shift and blur the bands, and may add far less, as it may at room temperature.", "r²SCAN": 177.0, "PBEsol": 184.0, "RPBE": 190.0, "LAK": 176.0}, {"member": "O bound to a vacancy on the Si site", "note": "Defects add very much in this crystal, as they do in semimetals. The value is only the slope at vanishing concentration, with the pure, cold crystal's Fermi level. A whole at.% would shift and blur the bands, and may add far less, as it may at room temperature.", "r²SCAN": 310.0, "PBEsol": 310.0, "RPBE": 318.0, "LAK": 312.0}, {"member": "Al", "note": "Defects add very much in this crystal, as they do in semimetals. The value is only the slope at vanishing concentration, with the pure, cold crystal's Fermi level. A whole at.% would shift and blur the bands, and may add far less, as it may at room temperature.", "r²SCAN": 23.7, "PBEsol": 24.1, "RPBE": 25.7, "LAK": 24.9}, {"member": "P", "note": "Defects add very much in this crystal, as they do in semimetals. The value is only the slope at vanishing concentration, with the pure, cold crystal's Fermi level. A whole at.% would shift and blur the bands, and may add far less, as it may at room temperature. In r²SCAN, PBEsol, RPBE and LAK the program warns that the defect's disturbance fills the supercell.", "r²SCAN": 21.0, "PBEsol": 21.1, "RPBE": 22.0, "LAK": 22.0}, {"member": "Cl", "note": "Defects add very much in this crystal, as they do in semimetals. The value is only the slope at vanishing concentration, with the pure, cold crystal's Fermi level. A whole at.% would shift and blur the bands, and may add far less, as it may at room temperature.", "r²SCAN": 248.0, "PBEsol": 262.0, "RPBE": 267.0, "LAK": 245.0}, {"member": "Ti", "note": "Defects add very much in this crystal, as they do in semimetals. The value is only the slope at vanishing concentration, with the pure, cold crystal's Fermi level. A whole at.% would shift and blur the bands, and may add far less, as it may at room temperature.", "r²SCAN": 75.1, "PBEsol": 79.8, "RPBE": 86.2, "LAK": 73.2}, {"member": "Co", "note": "Its final runs have a smearing of 0.03 eV, in place of our usual 0.1, unless this note says otherwise. Defects add very much in this crystal, as they do in semimetals. The value is only the slope at vanishing concentration, with the pure, cold crystal's Fermi level. A whole at.% would shift and blur the bands, and may add far less, as it may at room temperature.", "r²SCAN": 124.0, "PBEsol": 161.0, "RPBE": 157.0}, {"member": "Ni", "note": "Defects add very much in this crystal, as they do in semimetals. The value is only the slope at vanishing concentration, with the pure, cold crystal's Fermi level. A whole at.% would shift and blur the bands, and may add far less, as it may at room temperature. It has a moment only in r²SCAN and RPBE, and r²SCAN tends to overstate metals' moments.", "r²SCAN": 131.0, "PBEsol": 247.0, "RPBE": 206.0}, {"member": "Cu", "note": "Defects add very much in this crystal, as they do in semimetals. The value is only the slope at vanishing concentration, with the pure, cold crystal's Fermi level. A whole at.% would shift and blur the bands, and may add far less, as it may at room temperature.", "r²SCAN": 173.0, "PBEsol": 171.0, "RPBE": 185.0, "LAK": 184.0}, {"member": "Ge", "note": "Defects add very much in this crystal, as they do in semimetals. The value is only the slope at vanishing concentration, with the pure, cold crystal's Fermi level. A whole at.% would shift and blur the bands, and may add far less, as it may at room temperature.", "r²SCAN": 8.77, "PBEsol": 9.21, "RPBE": 9.35, "LAK": 8.73}, {"member": "W", "note": "Defects add very much in this crystal, as they do in semimetals. The value is only the slope at vanishing concentration, with the pure, cold crystal's Fermi level. A whole at.% would shift and blur the bands, and may add far less, as it may at room temperature. The small cell's value is 21% lower, so the large one's may not have converged.", "r²SCAN": 154.0, "PBEsol": 153.0, "RPBE": 161.0, "LAK": 162.0}, {"member": "Pt", "note": "Defects add very much in this crystal, as they do in semimetals. The value is only the slope at vanishing concentration, with the pure, cold crystal's Fermi level. A whole at.% would shift and blur the bands, and may add far less, as it may at room temperature.", "r²SCAN": 281.0, "PBEsol": 282.0, "RPBE": 301.0, "LAK": 290.0}], "agreement": {"margin": 0.1, "PBEsol against r²SCAN": {"on_each_member's_sign": {"agree": 15, "disagree": 0}, "on_each_pair's_order": {"agree": 100, "disagree": 5}, "mean_difference": 11.1, "mean_absolute_difference_as_percent_of_the_mean_size": 9.6, "mean_absolute_difference_in_changes_between_members_as_percent_of_their_mean_size": 20.7}, "RPBE against r²SCAN": {"on_each_member's_sign": {"agree": 15, "disagree": 0}, "on_each_pair's_order": {"agree": 101, "disagree": 4}, "mean_difference": 14.1, "mean_absolute_difference_as_percent_of_the_mean_size": 10.4, "mean_absolute_difference_in_changes_between_members_as_percent_of_their_mean_size": 15.4}, "LAK against r²SCAN": {"on_each_member's_sign": {"agree": 13, "disagree": 0}, "on_each_pair's_order": {"agree": 76, "disagree": 2}, "mean_difference": 3.56, "mean_absolute_difference_as_percent_of_the_mean_size": 3.3, "mean_absolute_difference_in_changes_between_members_as_percent_of_their_mean_size": 4.8}}}]}